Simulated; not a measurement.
{"formula": "ZnO", "space_group": "Pm-3n", "property": "elastic stiffness", "method": {"name": "r²SCAN, from the stresses under strains of about 1% with the atoms relaxed, at 0 K", "program": "dft", "known_error": "In our tests of r²SCAN on semiconductors and insulators without moments, the bulk modulus was typically 6% from the measured one (167 crystals), and the shear modulus 4%, mostly too high (57)."}, "notes": ["The constants are the independent ones, in Voigt's notation.", "The first three moduli are a polycrystal's, as Hill's means of Reuss's and Voigt's bounds, and they give the sound speeds and the Debye temperature. The hydrostatic bulk modulus is a single crystal's, in the limit of zero pressure. The minimum conductivity is Cahill's estimate of what vibrations alone would carry in the same solid fully disordered, at high temperature, and isn't the crystal's.", "An elastically stable crystal can still have unstable vibrations.", "The remaining notes are on the crystal's structure and ground state.", "The gap of an oxide of Zn, Cd, In or tetravalent Sn in r²SCAN is often half the real one."], "caution": "The crystal's structure or ground state is in some doubt; see the notes after the results.", "values": {"bulk_modulus_GPa": 120, "shear_modulus_GPa": 27.0, "young_modulus_GPa": 75.4, "poisson_ratio": 0.4, "elastically_stable": true, "elastic_constants_GPa": {"C11": 188, "C12": 86.2, "C44": 17.2}, "density_g_per_cm3": 4.67, "hydrostatic_bulk_modulus_GPa": 120, "bulk_modulus_bounds_GPa": [120, 120], "shear_modulus_bounds_GPa": [23.4, 30.6], "universal_anisotropy_index": 1.5, "bulk_over_shear_modulus": 4.44, "young_moduli_along_x_y_z_GPa": [134, 134, 134], "linear_compressibilities_along_x_y_z_per_TPa": [2.78, 2.78, 2.78], "longitudinal_sound_speed_km_per_s": 5.78, "transverse_sound_speed_km_per_s": 2.41, "mean_sound_speed_km_per_s": 2.72, "debye_temperature_K": 333, "minimum_lattice_thermal_conductivity_W_per_m_K": 0.99}, "measured": ["Measured on ZnO (P63mc): Debye temperature 416 K.", "Measured on ZnO (wurtzite, P63mc): Debye temperature 416 K (calorimetric, low-temperature limit).", "Measured on ZnO (wurtzite, P63mc): Poisson's ratio 0.35 (single crystal, average computed from measured stiffnesses).", "Measured on ZnO (P63mc): Poisson's ratio 0.358 (single crystal).", "Measured on ZnO (P63mc): Poisson's ratio 0.345 (isotropic average of measured elastic constants).", "Measured on ZnO (P63mc): Young's modulus 123.5 GPa (bulk reference value, conventional grain size).", "Measured on ZnO (P63mc): Young's modulus 125 GPa (polycrystal, 298 K).", "Measured on ZnO (P63mc): Young's modulus 123 GPa.", "Measured on ZnO (hexagonal, P63mc): bulk modulus 143 GPa (polycrystal, 293 K).", "Measured on ZnO (wurtzite, P63mc): bulk modulus 142.56 GPa (single crystal, 298 K, adiabatic, Hill average, ultrasonic pulse).", "Measured on ZnO (hexagonal, P63mc): bulk modulus 143.5 GPa (single crystal, 293 K, Reuss value from single-crystal elastic constants).", "Measured on ZnO (zincite, P63mc): density 5.6 g/cm³.", "Measured on ZnO (P63mc): density 5.606 g/cm³ (bulk).", "Measured on ZnO (zincite, P63mc): density 5.7 g/cm³.", "Measured on ZnO (P63mc): longitudinal speed of sound 5.96 km/s (Voigt-Reuss-Hill average of measured elastic constants).", "Measured on ZnO (zincite, P63mc): longitudinal speed of sound 6.4 km/s.", "Measured on ZnO (P63mc): shear modulus 45.5 GPa (single crystal, 298 K).", "Measured on ZnO (zincite, P63mc): shear modulus 44.2 GPa (polycrystal, 298 K, 99% dense, ultrasonic interferometry).", "Measured on ZnO (wurtzite, P63mc): shear modulus 45 GPa.", "Measured on ZnO (P63mc): transverse speed of sound 2.84 km/s (Voigt-Reuss-Hill average of measured elastic constants).", "Measured on ZnO (P63mc): transverse speed of sound 2.84 km/s (293 K).", "Measured on ZnO (zincite, P63mc): transverse speed of sound 2.803 km/s (polycrystal, 298 K, 99% dense, ultrasonic interferometry)."], "structure": {"cell": {"a": 5.58}, "sites": [["Zn", "6c", 0.25, 0, 0.5], ["O", "6d", 0.25, 0.5, 0]], "relaxed_in": "r²SCAN", "starting_structure": "a calculated one from the Open Quantum Materials Database"}, "ground_state": {"method": "r²SCAN", "program": "dft", "energy_above_hull_meV_per_atom": 102, "magnetic_order": "none"}, "notes_on_the_results": {"notes": ["The remaining notes are on the crystal's structure and ground state.", "The crystal lies 102 meV per atom above another structure of this formula, a measured one (COD 2300450) in space group P6_3mc."]}, "run_times": {"this_property": ["r²SCAN relaxation in a fixed cell for the elastic constants, 2 runs (12 atoms, 108 k-points, 4 steps): 23 s each on 4 vCPUs (Intel Xeon)."]}}